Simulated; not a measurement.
{"formula": "Cs3BaMn2F9", "space_group": "P-3m1", "property": "magnetic ground state among collinear orders", "method": {"name": "r²SCAN+U (U = 1.7 eV on Mn)", "program": "dft", "known_error": "On oxides and halides with a U in our tests, it told rightly whether a magnet has a net moment or is an antiferromagnet in 158 of 184, missed measured ordered moments by 0.3 μB on average, and gave an order to 10 of 11 that really have none. Its competing phases and elements may have used any of our builds. Put on one zero, their energies agreed within 0.13 meV per atom in nine of ten, but about one magnetic run in fifty ended in another state."}, "notes": ["The moments are spins alone, and a site's is that within a sphere whose radius is about 0.4 of its atom's shortest bond.", "In our tests on five chlorides and bromides, the gap in r²SCAN with a U was up to 1.5 eV too narrow. We have tested no fluoride, whose gap may be several eV too narrow."], "caution": "Some of these results are doubtful; see the notes after them.", "values": {"magnetic_order": "antiferromagnetic", "kind_of_order_is_decided_in_this_method": true, "net_moment_μB_per_formula_unit": 0.0, "site_moments_μB": {"Mn": [4.25, -4.25]}, "list_of_orders": [{"order": "the ground state's order (spins opposed in all of the Mn–Mn pairs at 4.38 Å and all at 6.72 Å)", "energy_meV_per_magnetic_atom": -8.4}, {"order": "spins opposed in all of the Mn–Mn pairs at 4.38 Å and none at 6.72 Å", "energy_meV_per_magnetic_atom": -8.3}, {"order": "spins opposed in 2/3 of the Mn–Mn pairs at 4.38 Å and 1/3 at 6.72 Å", "energy_meV_per_magnetic_atom": -5.7}, {"order": "spins opposed in 2/3 of the Mn–Mn pairs at 4.38 Å and 2/3 at 6.72 Å", "energy_meV_per_magnetic_atom": -5.6}, {"order": "parallel spins", "energy_meV_per_magnetic_atom": 0}]}, "structure": {"cell": {"a": 6.388, "c": 7.986}, "sites": [["Cs", "1a", 0, 0, 0], ["Cs", "2d", "1/3", "2/3", 0.3169], ["Ba", "1b", 0, 0, 0.5], ["Mn", "2d", "1/3", "2/3", 0.8519], ["F", "3e", 0.5, 0, 0], ["F", "6i", 0.1807, 0.8193, 0.6946]], "relaxed_in": "r²SCAN+U (U = 1.7 eV on Mn)", "starting_structure": "a calculated one from the Alexandria database"}, "ground_state": {"method": "r²SCAN+U", "program": "dft", "energy_above_hull_meV_per_atom": 33}, "notes_on_the_results": {"notes": ["By their coarse meshes of k-points, the list's energies can be several meV off.", "Spins are opposed in all of the Mn–Mn pairs at 4.38 Å. The spins form alternating (001) layers, 2.4 to 5.6 Å apart. The pairs that F bridges at over 140° are Mn–F–Mn at 4.38 Å (180°), all opposed.", "This is the lowest state found from eight collinear starts. The list's distances and energies, per Mn, are from rougher runs with fewer k-points, on the structure relaxed from parallel spins. With the full k-points, and relaxed only where that promised a gain, this state lies 8.4 meV per Mn below parallel spins. Relaxing this order promised next to no gain, so its structure is the one to which the parallel start relaxed. In rougher runs, whose k-points may differ, another magnetic order lies only 2.8 meV per Mn above the one that is given, and has a gap in r²SCAN+U that is about 0.4 eV narrower. The list leaves out further states, from −2.9 up."]}}